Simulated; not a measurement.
{"formula": "GaBi", "space_group": "C2/m", "property": "band gap", "method": {"name": "HSE06, without phonons or spin–orbit coupling, but for the values that name the coupling", "program": "dft", "known_error": "In our tests HSE06 closed several narrow gaps, of up to 0.3 eV, and an optical one of 0.75 eV. A zero can also be false where the real crystal has a lower symmetry."}, "notes": ["The remaining notes are on the crystal's structure and ground state.", "The crystal's structure is within 0.1 Å of space group Immm."], "caution": "The crystal's structure or ground state is in some doubt; see the notes after the results.", "values": {"band_gap_eV": 0.0, "band_gap_with_spin_orbit_eV": 0.0}, "structure": {"cell": {"a": 20.054, "b": 3.215, "c": 3.311, "beta": 99.08}, "sites": [["Ga", "4i", 0.2123, 0, 0.214], ["Bi", "4i", 0.0851, 0, 0.5898]], "relaxed_in": "r²SCAN+rVV10", "starting_structure": "a calculated one from the Alexandria database"}, "ground_state": {"method": "r²SCAN+rVV10", "program": "dft", "energy_above_hull_meV_per_atom": 122, "band_gap_eV": 0.0, "band_gap_with_spin_orbit_eV": 0.0, "magnetic_order": "none"}, "notes_on_the_results": {"notes": ["When HSE06 is made self-consistent with spin–orbit coupling, there is still no gap.", "The remaining notes are on the crystal's structure and ground state.", "The crystal's relaxation began in space group P-1 with 4 atoms in the primitive cell, and ended within 0.03 Å of the higher symmetry of space group C2/m.", "Another structure of this formula, one from the Materials Project in space group F-43m, lies 118 meV per atom below the crystal."]}, "run_times": {"this_property": ["HSE06 single point with band energies (4 atoms, 192 k-points, bands at 6 k-points): 19 s on 16 vCPUs (AMD EPYC).", "r²SCAN+SOC single point with band energies (4 atoms, 270 k-points, with a search for the band edges over many further k-points): 10 s on 16 vCPUs (AMD EPYC).", "HSE06+SOC single point with band energies (4 atoms, 192 k-points, bands at 1 k-point): 98 s on 16 vCPUs (AMD EPYC).", "r²SCAN single point (4 atoms, 98 k-points): 7 s on 4 vCPUs (AMD EPYC).", "r²SCAN single point (4 atoms, 2,244 k-points): 19 s on 16 vCPUs (AMD EPYC).", "r²SCAN single point with band energies (4 atoms, 480 k-points, bands at 1,171 k-points): 18 s on 16 vCPUs (AMD EPYC).", "Together these used 44 vCPU-minutes."]}}